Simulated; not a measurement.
{"formula": "BaSe", "space_group": "Fm-3m", "property": "point defect", "of": {"defect": "interstitial Se"}, "method": {"name": "r²SCAN+rVV10 supercell at one k-point, searched from several starting structures in PBEsol, corrected for its size, and set against HSE06's band edges", "program": "VASP 6.6.1, with our DFT code for the band edges and the permittivity, and pydefect 0.10.1 for the correction", "known_error": "This sort of defect wasn't checked systematically, but donors' levels deeper than 0.1 eV were 0.4 eV from measured ones on average, and anion vacancies' 0.6 eV; formation energies were 0.5 eV off for Schottky and Frenkel pairs, nearly all in halides, and a like calculation of neutral oxygen vacancies was 0.8 eV off."}, "notes": ["Charges from +2 to −2 were calculated, in a supercell of 54 atoms whose images lie 14.0 Å apart. There, at one mean-value k-point, away from Γ, VASP relaxed 13 defect structures with PBEsol, and then, with r²SCAN+rVV10, the best at each charge that the defect held. A relaxation stops, often at its first step in the second functional, once it is predicted to gain under 4 meV more in the first or 8 meV in the second, and that gain is counted. One that runs out of steps may have up to 50 meV left. The size correction (after Kumagai and Oba) uses a static permittivity of 11.9.", "The remaining notes are on the crystal's structure and ground state.", "The gap in r²SCAN+rVV10 is typically 20 to 30% too narrow, by our tests."], "caution": "Some of these results are doubtful; see the notes after them.", "structure": {"cell": {"a": 6.609}, "sites": [["Ba", "4a", 0, 0, 0], ["Se", "4b", 0.5, 0.5, 0.5]], "relaxed_in": "r²SCAN+rVV10", "starting_structure": "a measured one from the Crystallography Open Database"}, "values": {"host_band_gap_eV": 2.81, "stable_charges": [2, 1, 0, -2], "transition_levels": [{"charges": "+2/+1", "above_valence_band_eV": 0.39, "below_conduction_band_eV": 2.42}, {"charges": "+1/0", "above_valence_band_eV": 0.42, "below_conduction_band_eV": 2.38}, {"charges": "0/-2", "above_valence_band_eV": 2.56, "below_conduction_band_eV": 0.25}], "formation_energy_with_fermi_level_at_valence_band_top_eV": {"+2": 0.64, "+1": 1.03, "0": 1.46, "-2": 6.58}, "formation_energy_with_fermi_level_in_mid_gap_eV": 1.46, "growth_for_these_energies": {"favours_the_defect": "most", "chemical_potentials_from_elements_at_0_K_eV": {"Se": -0.14}, "in_equilibrium_with": ["solid BaSe₃ from the Materials Project"]}, "opposite_growth": {"chemical_potentials_from_elements_at_0_K_eV": {"Se": -4.79}, "in_equilibrium_with": ["elemental Ba"], "adds_to_formation_energy_eV": 4.65}, "unpaired_electrons": {"+2": 0, "+1": 1, "0": 0, "-2": 0}}, "ground_state": {"method": "r²SCAN+rVV10", "program": "our DFT code", "energy_above_hull_meV_per_atom": 0, "magnetic_order": "none"}, "notes_on_the_results": {"notes": ["Aligned by the mean electrostatic potential, HSE06's valence-band top lies 0.32 eV below r²SCAN+rVV10's, and its conduction-band bottom 0.26 eV above r²SCAN+rVV10's, whose gap is 2.23 eV with the supercell's settings. Unless it is said below, a deep level stays put while those edges move, so its depth changes by that edge's shift.", "The level (0/−2) takes more than one electron at once (negative U), and there the charge −1 lies 0.18 eV higher with its hole self-trapped (and its self-interaction taken out).", "At a charge of −2, it has 4 Ba at 2.92 Å and 4 Se at 3.28 to 3.30 Å. At a charge of 0, it has 2 Se at 2.58 to 2.68 Å and 2 Ba at 2.92 Å. At a charge of +1, with one unpaired electron and 70% of the atoms' spin on three Se, it has 2 Se at 2.56 Å and 2 Ba at 2.95 Å. At a charge of +2, it has 3 Se at 2.58 Å and 1 Ba at 2.95 Å, and one Ba atom has moved 0.8 Å away from it.", "From its element at 0 K, whatever else that would form, it costs 0.14 eV less.", "The following capture's numbers are only for information, and aren't settled, since one of its two states is never stable. At a charge of −1 the defect can capture an electron from the conduction-band bottom, which frees 0.43 eV. The atoms then move, by 5.8 amu^½ Å in mass-weighted distance, and give 0.59 eV to phonons, which is more than that, so it gives off no light. Of that relaxation, 0.12 eV is the correction for the cell's size, mostly for the ions' polarisation beyond it. The motion and its forces are only those within the cell. By the forces that set off that motion, the phonons' mean energy is 19 meV, and so the Huang–Rhys factor is 32. The two states' parabolas cross 0.01 eV up, which is the classical barrier to capture without light. Any error in HSE06's gap passes into these energies. This capture is at the level (−1/−2), 2.38 eV above the valence-band top and 0.43 eV below the conduction-band bottom. That isn't among the levels above, since the state at a charge of −1 misses being stable by 0.18 eV where it comes nearest. In that state the hole traps itself. It is shared by two Se, which close from 3.30 to 2.81 Å and hold 39% and 29% of its orbital.", "That near the conduction-band bottom, and at so high a charge, (0/−2) may not lie in the gap at all, given the error of the correction for the cell's size.", "With the Fermi level at the valence-band top, the formation energy is 4.20 eV at a charge of −1. By these runs that charge is never stable.", "The level (0/−2) lies inside r²SCAN's own conduction band, and would leave the gap if it moved with that edge to HSE06's. The charge +1 is stable by only 0.02 eV, which is within this method's error, so it may not be stable at all. Each charge's spin was chosen at a k-point that splits degenerate levels, and in PBEsol unless another came close there, so a higher one may be the true one. Only the nearest neighbours are listed, so longer bonds may be left out. HSE06 often makes so wide a gap too narrow, by a few tenths of an eV or, in the widest, by over 2 eV, so levels may lie further from one edge or both than is given, and one just inside the true gap may be missed. The edges' error also passes into the formation energies of charged states, and of those with a shallow or localised carrier."]}, "run_times": {"this_property": ["Our DFT code, r²SCAN single point, 2 runs (2 atoms): 5 s (5×5×5 k-mesh) and 5 s (8×8×8 k-mesh) on 4 vCPUs (AMD EPYC).", "Our DFT code, r²SCAN single point with band energies, 4 runs (2 atoms): from 4 s (5×5×5 k-mesh, bands at 11 k-points) to 6 s (5×5×5 k-mesh, bands at 47 k-points) on 4 vCPUs (AMD EPYC), summing to 20 s.", "Our DFT code, HSE06 single point with band energies (2 atoms, 5×5×5 k-mesh, bands at 2 k-points): 10 s on 16 vCPUs (AMD EPYC).", "Our DFT code, r²SCAN DFPT Γ-point phonons, permittivity and Born charges with their ground state (2 atoms, 6×6×6 k-mesh, further k-points of its own for the field's response): 13 s on 4 vCPUs (AMD EPYC).", "pydefect, finite-size charge corrections, 20 runs: 2 to 4 s each on 4 vCPUs (AMD EPYC), summing to 53 s.", "Its runs, timed or not, include those on the perfect crystal, and any on an element, but not those behind its hull of competing phases."]}}